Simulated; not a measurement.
{"property": "energy of a planar fault", "host": "InN", "host_structure": "wurtzite", "fault": "I3 (T2) stacking fault on (0 0 0 1)", "series": ["The I3 (T2) stacking fault on (0 0 0 1) in wurtzite crystals", "Planar faults in wurtzite InN"], "definition": "The energy is the excess over the perfect crystal, for each unit of the fault's area.", "method": "r²SCAN, with plane waves and PAW, in a periodic cell of 36 atoms with no vacuum, and one fault in its 52 Å. The stacking defines the structure, so none was searched for. The atoms and the cell relaxed along the normal, keeping the threefold symmetry. The plane waves faded out smoothly about a cutoff of 510 eV, with Gaussian smearing of 0.01 eV, and energies are taken to zero width. It was relaxed on 8×8×1 k-points, and its energy is on 13×13×1. The DFT code's search for lower electronic states ran on each final structure, and included magnetic ones. HSE06, PBEsol and LDA repeated it as single points on r²SCAN's structures, at 480, 480 and 480 eV. The structures were scaled by 0.998 for PBEsol and 0.988 for LDA, which brings the pure host to that functional's own volume. HSE06 took the coarser mesh, and its energies add r²SCAN's change from that to the finer one. TASK gave band edges alone. There is no spin–orbit coupling, and no vibration or temperature. Neighbours are listed out to 2.64 Å, or to 1.22 times the nearest one's distance if that is more.", "known_errors": "Against measured intrinsic, I2 and single Shockley faults in 20 semiconductors, the median error was 10% (6 mJ/m²) in r²SCAN, 11% in HSE06, 18% in PBEsol and 29% in LDA. r²SCAN missed by a factor of 1.7 to 4.6 in ZnO, where it was low, and in GaN, InN, BeO, ZnS and ZnSe, where it was high. Other stackings' energies weren't checked. Cells half as long again moved 14 faults' energies by 1.2 mJ/m² (0.5%) on average, and at most by 9 (2.5%).", "fault_energy_mJ_per_m2": {"r2SCAN": 83.4, "HSE06": 101, "PBEsol": 68.0, "LDA": 68.0}, "agreement": "The methods agree on the sign. They span 33, or 41% of their mean size.", "band_edges": {"about": "These are one-electron levels of the repeated cell, with no exciton. Each shift is from the perfect crystal's edge, aligned by the atoms' potentials midway between faults, and a narrowing over the gap means that the bands overlap. r²SCAN looked for the edges at the crystal's valleys and along lines of the plane's zone, and the other functionals took its best k-points, which are in the cell's first two reciprocal vectors. A share is a level's within 8 Å of a fault's middle, where 33% of the atoms lie. A level that the fault binds weakly or repels depends on the faults' spacing, and on the field that their steps of potential leave between them. A shift away from the gap comes from the repetition, and a lone fault has none. Against 12 measured falls of an exciton's energy at stacking faults, HSE06's narrowing had a median error of 23% (0.03 eV). It was within 15% for six of seven faults in 4H-SiC and 78% too large for the (4,1) fault, and 31 to 52% too small in GaN, ZnO and GaAs. Other boundaries' levels weren't checked. Cells half as long again moved five narrowings by 0.02 eV (14%) on average, and more than doubled 3C-SiC's, which is polar.", "HSE06": {"perfect_gap_eV": 0.679, "narrowing_eV": 0.072, "last_filled_level": {"shift_eV": 0.042, "share_near_a_fault": 0.45, "k_in_the_plane": [0.0, 0.0]}, "first_empty_level": {"shift_eV": -0.03, "share_near_a_fault": 0.37, "k_in_the_plane": [0.0, 0.0]}}, "r2SCAN": {"perfect_gap_eV": 0.08, "narrowing_eV": 0.055, "last_filled_level": {"shift_eV": 0.035, "share_near_a_fault": 0.44, "k_in_the_plane": [0.0, 0.0]}, "first_empty_level": {"shift_eV": -0.02, "share_near_a_fault": 0.35, "k_in_the_plane": [0.0, 0.0]}}, "TASK": {"perfect_gap_eV": 0.597, "narrowing_eV": 0.08, "last_filled_level": {"shift_eV": 0.046, "share_near_a_fault": 0.44, "k_in_the_plane": [0.0, 0.0]}, "first_empty_level": {"shift_eV": -0.034, "share_near_a_fault": 0.38, "k_in_the_plane": [0.0, 0.0]}}, "agreement_on_the_narrowing": "The methods agree on the sign. They span 0.025, or 36% of their mean size."}, "rise_in_an_electron's_potential_energy_across_the_fault_towards_the_cation_face_eV": {"r2SCAN": -0.19, "HSE06": -0.229, "PBEsol": -0.165, "LDA": -0.167}, "at_the_fault_r2SCAN": {"energy_for_each_cell_of_the_plane_meV": 56.7, "area_of_that_cell_ang2": 10.9, "on_the_coarser_mesh_mJ_per_m2": 83.5, "expansion_along_the_normal_ang": 0.038, "before_relaxing_mJ_per_m2": 85.1, "layers_by_cubic_or_hexagonal_stacking": "hhhhhhhhchchhhhhhh", "nearest_inequivalent_atoms": [{"element": "N", "height_ang": -4.65, "stacking": "hexagonal", "neighbours_ang": "3 In at 2.163, 1 In at 2.169", "bader_charge_e": -1.54}, {"element": "In", "height_ang": -3.96, "stacking": "cubic", "neighbours_ang": "3 N at 2.163, 1 N at 2.175", "bader_charge_e": 1.55}, {"element": "N", "height_ang": -1.78, "stacking": "cubic", "neighbours_ang": "3 In at 2.164, 1 In at 2.175", "bader_charge_e": -1.54}, {"element": "In", "height_ang": -1.08, "stacking": "hexagonal", "neighbours_ang": "3 N at 2.164, 1 N at 2.169", "bader_charge_e": 1.54}, {"element": "N", "height_ang": 1.08, "stacking": "hexagonal", "neighbours_ang": "3 In at 2.163, 1 In at 2.169", "bader_charge_e": -1.54}, {"element": "In", "height_ang": 1.78, "stacking": "cubic", "neighbours_ang": "3 N at 2.163, 1 N at 2.175", "bader_charge_e": 1.55}, {"element": "N", "height_ang": 3.96, "stacking": "cubic", "neighbours_ang": "3 In at 2.164, 1 In at 2.175", "bader_charge_e": -1.54}, {"element": "In", "height_ang": 4.65, "stacking": "hexagonal", "neighbours_ang": "3 N at 2.164, 1 N at 2.169", "bader_charge_e": 1.54}]}, "perfect_crystal_r2SCAN": {"space_group": "P6_3mc (186)", "unstrained_cell_to_which_the_indices_refer": {"a_ang": 3.548, "b_ang": 3.548, "c_ang": 5.722, "alpha": 90.0, "beta": 90.0, "gamma": 120.0}, "bulk_modulus_at_fixed_shape_and_sites_GPa": 140, "unstrained_gap_eV": 0.08, "atoms": [{"element": "N", "neighbours_ang": "3 In at 2.161, 1 In at 2.171", "bader_charge_e": -1.55}, {"element": "In", "neighbours_ang": "3 N at 2.161, 1 N at 2.171", "bader_charge_e": 1.55}]}, "structure_r2SCAN": {"space_group": "P3m1 (156)", "cell_ang": [[3.548, 0.0, 0.0], [1.774, 3.072, 0.0], [0.0, 0.0, 51.536]], "atoms_ang": ["In 0.000 0.000 -0.017", "N 0.000 0.000 2.152", "In 3.548 2.048 2.844", "N 3.548 2.048 5.014", "In 0.000 0.000 5.706", "N 0.000 0.000 7.875", "In 3.548 2.048 8.567", "N 3.548 2.048 10.737", "In 0.000 0.000 11.428", "N 0.000 0.000 13.598", "In 3.548 2.048 14.290", "N 3.548 2.048 16.460", "In 0.000 0.000 17.152", "N 0.000 0.000 19.321", "In 3.548 2.048 20.013", "N 3.548 2.048 22.182", "In 0.000 0.000 22.878", "N 0.000 0.000 25.053", "In 1.774 1.024 25.752", "N 1.774 1.024 27.920", "In 0.000 0.000 28.615", "N 0.000 0.000 30.791", "In 3.548 2.048 31.489", "N 3.548 2.048 33.658", "In 0.000 0.000 34.350", "N 0.000 0.000 36.520", "In 3.548 2.048 37.212", "N 3.548 2.048 39.382", "In 0.000 0.000 40.073", "N 0.000 0.000 42.243", "In 3.548 2.048 42.935", "N 3.548 2.048 45.105", "In 0.000 0.000 45.796", "N 0.000 0.000 47.966", "In 3.548 2.048 48.658", "N 3.548 2.048 50.828"]}, "run_times": ["r²SCAN relaxation of the perfect crystal, in the DFT code (4 atoms): 14 s on 8 vCPUs (AMD EPYC).", "r²SCAN relaxation of a fault, with single points of it and of the perfect crystal, in the DFT code (36 atoms): 191 s on 16 vCPUs (Intel Xeon 6975P-C).", "HSE06 single points on r²SCAN's structures, in the DFT code (36 atoms): 1,149 s on 16 vCPUs (Intel Xeon 6975P-C).", "PBEsol search for the perfect crystal's volume, in the DFT code (4 atoms): 5 s on 8 vCPUs (AMD EPYC).", "PBEsol single points on r²SCAN's structures, in the DFT code (36 atoms): 145 s on 16 vCPUs (Intel Xeon 6975P-C).", "LDA search for the perfect crystal's volume, in the DFT code (4 atoms): 6 s on 8 vCPUs (AMD EPYC).", "LDA single points on r²SCAN's structures, in the DFT code (36 atoms): 107 s on 16 vCPUs (Intel Xeon 6975P-C).", "TASK single points on r²SCAN's structures, in the DFT code (36 atoms): 228 s on 16 vCPUs (AMD EPYC 9755)."]}